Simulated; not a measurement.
{"formula": "C5H18N2O21Se6V3", "space_group": "P1", "property": "band gap", "method": {"name": "HSE06, without phonons or spin–orbit coupling", "program": "dft", "known_error": "In our tests on seven magnetic oxides of Ti or V, HSE06's gap was 0.9 to 2.2 eV wider than the measured one."}, "notes": ["Excitations within a partly filled d shell can absorb light far below this gap.", "Coordinates of k are in the reciprocal axes of the conventional cell.", "The remaining notes are on the crystal's structure and ground state.", "r²SCAN+U+rVV10 can choose the wrong magnetic order, or give one to a crystal that really has none.", "A U can give moments to a compound with one d electron that really has none, as it does the metal SrVO₃, and VO₂, whose ions really pair."], "caution": "The crystal's structure or ground state is in some doubt; see the notes after the results.", "structure": {"cell": {"a": 7.931, "b": 8.846, "c": 9.074, "alpha": 94.06, "beta": 108.4, "gamma": 103}, "sites": [["N", "1a", -0.0011, 0.0005, 0.0004], ["N", "1a", 0.0796, 0.7396, 0.1537], ["H", "1a", 0.0261, 0.6494, 0.0586], ["H", "1a", 0.0476, 0.0921, 0.0933], ["H", "1a", 0.1051, 0.0651, 0.6062], ["H", "1a", 0.1004, 0.8523, 0.8793], ["H", "1a", 0.1181, 0.1423, 0.3866], ["H", "1a", 0.1338, 0.6924, 0.2528], ["H", "1a", 0.2597, 0.0334, 0.9787], ["H", "1a", 0.2935, 0.9464, 0.238], ["H", "1a", 0.3306, 0.8022, 0.1135], ["H", "1a", 0.5812, 0.8599, 0.0377], ["H", "1a", 0.6556, 1.0169, 0.9422], ["H", "1a", 0.7469, 0.0339, 0.1505], ["H", "1a", 0.7922, 0.7909, 0.9183], ["H", "1a", 0.8191, 0.7094, 0.1773], ["H", "1a", 0.9206, 0.6752, 0.5614], ["H", "1a", 0.8938, 0.5923, 0.7787], ["H", "1a", 0.9449, 0.045, 0.8993], ["H", "1a", 0.9803, 0.8893, 0.2756], ["V", "1a", 0.2678, 0.6151, 0.5808], ["V", "1a", 0.5027, 0.4321, 0.081], ["V", "1a", 0.7549, 0.1266, 0.5817], ["C", "1a", 0.1533, 0.936, 0.9877], ["C", "1a", 0.2296, 0.8611, 0.1304], ["C", "1a", 0.6983, 0.9534, 0.0401], ["C", "1a", 0.8468, 0.8788, 0.024], ["C", "1a", 0.9265, 0.8052, 0.1675], ["O", "1a", 0.026, 0.1542, 0.7069], ["O", "1a", 0.1065, 0.1985, 0.2951], ["O", "1a", 0.1474, 0.0147, 0.5242], ["O", "1a", 0.2156, 0.388, 0.6109], ["O", "1a", 0.2513, 0.5103, 0.346], ["O", "1a", 0.2605, 0.6955, 0.742], ["O", "1a", 0.3059, 0.3131, 0.1459], ["O", "1a", 0.3213, 0.8127, 0.4848], ["O", "1a", 0.3618, 0.2924, 0.8757], ["O", "1a", 0.471, 0.6005, 0.0516], ["O", "1a", 0.4831, 0.1129, 0.5266], ["O", "1a", 0.5395, 0.6283, 0.6372], ["O", "1a", 0.6546, 0.4629, 0.3052], ["O", "1a", 0.7034, 0.9276, 0.6745], ["O", "1a", 0.7199, 0.4092, 0.0313], ["O", "1a", 0.7571, 0.0519, 0.4161], ["O", "1a", 0.7731, 0.2283, 0.818], ["O", "1a", 0.8107, 0.3545, 0.5549], ["O", "1a", 0.8756, 0.7224, 0.6428], ["O", "1a", 0.9085, 0.5388, 0.8724], ["O", "1a", 0.9973, 0.5864, 0.4552], ["Se", "1a", 0.1659, 0.3434, 0.775], ["Se", "1a", 0.3195, 0.3458, 0.3382], ["Se", "1a", 0.3665, 0.9815, 0.6095], ["Se", "1a", 0.6574, 0.7564, 0.5526], ["Se", "1a", 0.6994, 0.3878, 0.8366], ["Se", "1a", 0.8486, 0.4018, 0.3867]], "relaxed_in": "r²SCAN+U+rVV10 (U = 1 eV on V)", "starting_structure": "a measured one from the Crystallography Open Database"}, "values": {"band_gap_eV": 3.88, "gap_type": "direct", "valence_top_at": "zone-boundary point k = (0.5, −0.5, 0)", "conduction_bottom_at": "zone-boundary point k = (0.5, −0.5, 0)", "least_direct_gap_eV": 3.88, "sizes_of_the_largest_moments_within_atomic_spheres_μB": {"V": 0.72, "O": 0.11}}, "ground_state": {"method": "r²SCAN+U+rVV10", "program": "dft", "energy_above_hull_meV_per_atom": 268, "band_gap_eV": 2.3, "magnetic_order": "ferromagnetic", "kind_of_order_is_decided_in_this_method": false}, "notes_on_the_results": {"notes": ["Both edges belong to the majority spin.", "The conduction bands are as low at the zone-boundary point k = (0, 0, 0.5), to within 0.01 eV.", "The remaining notes are on the crystal's structure and ground state.", "The magnetic order is undecided, since the lowest states are too close to rank with confidence."]}, "run_times": {"this_property": ["HSE06 single point with band energies (55 atoms, 18 k-points, bands at 6 k-points, spin-polarised): 1.9 min on 32 vCPUs (AMD EPYC)."]}}